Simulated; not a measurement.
{"material": "amorphous Y₂O₃", "defect": "interstitial Al", "method": "These results are calculated by density functional theory, in the hybrid HSE06 unless a key names another functional. The film is modelled by 6 periodic cells, with no surface, which were chosen from 12 for a low energy and a wide gap. First the learned potential PET-MAD-S 1.6 quenched them from the melt at about 600 K/ps, with springs to keep hot anions from pairing. r²SCAN then aged each by keeping whichever of over 100 local disturbances lowered it, and r²SCAN+rVV10 relaxed it to zero stress. Plain r²SCAN then relaxed its atoms once more. Each site is a random hollow of a cell. The film only relaxes about the defect, and isn't melted or annealed with it, so an impurity that was there during growth may be bonded otherwise. The search can move the defect by a bond or more, and to another place at each charge. Our plane-wave PAW DFT code relaxed each charge at fixed volume and spin, first in r²SCAN (500 eV) from distorted starts and from the neighbouring charges' structures, and then in HSE06 (450 eV) from the best of those, at the k-point (¼, ¼, ¼), with Γ too for the band edges. Spin–orbit coupling and zero-point motion are left out. Charged cells have Kumagai and Oba's correction, and vertical levels that of Gake et al., both in our own code, with the film's dielectric constants from perturbation theory in r²SCAN, at Γ in one to three of its cells.", "known_error": "In our tests, mostly on vacancies, H and main-group guests in oxides and nitrides, a site's thermodynamic level in HSE06 moved by 0.05 eV in VASP at the same structures (root mean square), by 0.2 in a cell four times as large, and by 0.2 with 60% more starts, which moved a mean of six sites by 0.1. Most hardly moved, and a few by 1 eV or more. Those starts moved HSE06's vertical levels by 0.4 eV, and formation energies in both HSE06 and r²SCAN by 0.2, apart from two sites in Si₃N₄. Where we compared them, HSE06's gaps of such cells lay from about 1.5 eV under measured ones (SiO₂ and AlN) to about 1 over (Nb₂O₅), so whether a level near an edge is in a real film's gap isn't settled.", "check_against_measurements": "In HSE06, eleven vertical levels in amorphous oxides were 0.9 eV from measured absorption, photoemission and detrapping energies (root mean square), which misses our bar of 0.6, though an absorption also has the attraction that these leave out. The error in a change was 1.2 eV, against 2.1 for predicting none. HSE06's thermodynamic levels in two silicate glasses failed against redox potentials in melts: under 80% of pairs were in order, and changes were worse than predicting none. A melt compensates each charge and these cells don't, and the errors follow the defect's charge, by about 1 eV for each unit.", "definitions": "A level is the Fermi level at which two relaxed charges are equal in energy, whatever barrier lies between them. A vertical level keeps the atoms of its first charge, and has no attraction between electron and hole. Each method's edges are its own highest filled and lowest empty levels of the same cell with nothing added. They can be tail states, and they and the film's own traps can lie on the miscoordinated atoms that a fast quench leaves. U is the level at which a charge gains an electron less that at which it loses one. It is given only at sites where every carrier is on or beside the defect, and the spin on the Al changes in both steps with no bond between anions made or broken, so its mean needn't be the difference of the mean levels. A carrier counts as spread if under about half of it lies in a sphere of 15 atoms' volume. So small a cell can't hold a shallow, hydrogen-like state. A state with no unpaired electron is spin-restricted. Each method has its own state of each charge, which is the lowest that it found, except that one with a spread carrier has to be 0.7 eV lower to count, and one with a carrier trapped elsewhere 0.5 eV. Charges that weren't tried can be lower, as the film itself can trap further carriers. A bond is any contact within 0.45 Å of the covalent radii's sum that no third atom bridges at over 80°. Formation energies have the Fermi level at the method's own valence edge, and exchange atoms with fcc Al. They leave out what the glass itself gained, where undoing the defect shows a gain. If the Al held all the change, its formal valence would be the charge. An atom's spin or share is that in its Voronoi cell.", "charges_tried": ["+3", "+2", "+1"], "site": "2 of 6", "place_angstrom": [6.82, 3.88, 7.7], "the_host_cells_atoms_by_number_of_bonds_in_r2scan": {"O": {"3": 4, "4": 47, "5": 11, "6": 1}, "Y": {"5": 3, "6": 27, "7": 12}}, "structure_before_relaxing_made_from_the_r2scan_host": {"lattice_angstrom": [[11.455, 0.092, 0.089], [0.092, 11.572, -0.126], [0.09, -0.124, 11.455]], "positions_angstrom": {"O1": [4.15, 7.59, 1.45], "O2": [3.32, 0.15, 6.39], "O3": [8.5, 4.75, 6.51], "O4": [3.83, 10.41, 1.2], "O5": [8.92, -0.12, 9.25], "O6": [6.04, 8.79, 7.03], "O7": [9.26, 0.54, 0.74], "O8": [3.21, 8.21, 4.24], "O9": [7.37, 13.41, 3.68], "O10": [1.26, 9.61, 11.35], "O11": [6.5, 11.57, 6.21], "O12": [5.16, 11.05, 3.72], "O13": [8.3, 5.73, 9.24], "O14": [3.01, 2.7, 5.67], "O15": [9.29, 10.28, 6.3], "O16": [1.17, 6.9, 1.52], "O17": [6.45, 7.54, 3.89], "O18": [9.6, 9.3, 11.13], "O19": [0.4, 8.62, 5.49], "O20": [8.01, 2.88, 9.54], "O21": [9.29, 7.41, 6.0], "O22": [3.98, 9.68, 9.86], "O23": [5.86, 2.96, 6.08], "O24": [5.26, 3.22, 8.71], "O25": [3.63, 4.9, 2.21], "O26": [6.92, 2.19, 1.05], "O27": [11.32, 3.53, 6.54], "O28": [2.97, 9.13, 7.36], "O29": [8.6, 8.38, 8.49], "O30": [8.04, 9.95, 3.77], "O31": [5.69, 5.8, 7.68], "O32": [11.65, 6.33, 7.05], "O33": [6.07, 7.44, 9.97], "O34": [3.59, 5.32, 4.93], "O35": [9.76, 6.69, 3.42], "O36": [2.46, 3.6, 8.33], "O37": [0.7, 0.8, 0.2], "O38": [7.3, 8.3, 1.05], "O39": [4.67, 4.47, 11.12], "O40": [4.44, 2.32, 3.11], "O41": [-0.59, 4.27, 9.55], "O42": [10.25, 3.59, 0.99], "O43": [6.17, 0.18, 9.04], "O44": [7.22, 5.12, 11.94], "O45": [0.8, 5.19, 4.1], "O46": [1.7, 10.59, 3.31], "O47": [2.89, 6.92, 9.91], "O48": [2.9, 0.8, 9.14], "O49": [0.15, 7.43, 9.55], "O50": [6.61, 10.89, 0.46], "O51": [6.46, 4.93, 3.2], "O52": [9.55, 3.8, 3.85], "O53": [9.9, 0.8, 3.59], "O54": [0.5, 0.48, 5.97], "O55": [8.9, 1.73, 6.65], "O56": [0.16, 10.06, 8.44], "O57": [1.88, 4.11, 11.0], "O58": [9.65, 6.49, 0.62], "O59": [10.59, 9.57, 2.28], "O60": [4.03, 1.57, 0.29], "O61": [0.95, 2.18, 3.07], "O62": [2.92, 6.2, 7.37], "O63": [-0.2, 1.56, 8.88], "Y64": [9.75, 3.48, 7.99], "Y65": [6.03, 9.42, 4.78], "Y66": [4.6, 6.49, 3.45], "Y67": [7.4, 3.78, 4.8], "Y68": [0.33, 2.67, 10.79], "Y69": [7.76, 6.56, 2.3], "Y70": [6.23, 4.97, 9.73], "Y71": [1.9, -1.37, 5.56], "Y72": [1.86, 8.81, 9.34], "Y73": [5.47, 3.79, 1.54], "Y74": [1.27, 5.49, 8.82], "Y75": [7.63, 10.21, 7.83], "Y76": [5.14, 0.53, 1.92], "Y77": [10.67, 8.26, 7.6], "Y78": [8.28, 7.58, 10.51], "Y79": [7.5, 0.82, 10.76], "Y80": [4.35, 10.89, 8.0], "Y81": [6.79, 1.95, 7.79], "Y82": [10.51, 11.75, 7.42], "Y83": [4.1, 4.32, 6.89], "Y84": [-0.35, 5.28, 2.22], "Y85": [9.95, 8.81, 4.38], "Y86": [8.99, 4.65, -0.48], "Y87": [1.83, 1.78, 7.3], "Y88": [1.93, 6.74, 5.53], "Y89": [11.24, 8.05, 11.92], "Y90": [11.06, 2.31, 4.8], "Y91": [4.47, 7.55, 8.27], "Y92": [2.95, 5.94, 0.39], "Y93": [11.67, 0.2, 2.39], "Y94": [2.51, 8.91, 2.22], "Y95": [10.78, 11.05, 10.46], "Y96": [3.64, 2.83, 10.08], "Y97": [8.29, 11.86, 4.87], "Y98": [7.64, 6.74, 7.28], "Y99": [2.63, 3.6, 3.69], "Y100": [5.28, 8.99, 0.15], "Y101": [8.83, 2.24, 2.2], "Y102": [10.34, 5.51, 5.44], "Y103": [4.73, 1.3, 5.06], "Y104": [2.81, -0.21, 11.18], "Y105": [8.48, 10.14, 1.53], "Al106": [6.82, 3.88, 7.7]}}, "gap_in_hse06_ev": 5.22, "gap_in_r2scan_ev": 4.22, "levels": [{"charges": "+3/+2", "above_valence_edge_in_hse06_ev": 4.34, "below_conduction_edge_in_hse06_ev": 0.88, "above_valence_edge_in_r2scan_ev": 3.57}, {"charges": "+2/+1", "above_valence_edge_in_hse06_ev": 3.9, "below_conduction_edge_in_hse06_ev": 1.32, "above_valence_edge_in_r2scan_ev": 3.37}, {"charges": "+3/+1", "above_valence_edge_in_hse06_ev": 4.12, "below_conduction_edge_in_hse06_ev": 1.1, "above_valence_edge_in_r2scan_ev": 3.47}], "vertical_levels": [{"from_charge": "+2", "to_charge": "+3", "above_valence_edge_in_hse06_ev": 2.32, "below_conduction_edge_in_hse06_ev": 2.9}, {"from_charge": "+1", "to_charge": "+2", "above_valence_edge_in_hse06_ev": 2.17, "below_conduction_edge_in_hse06_ev": 3.05}], "u_by_charge_in_hse06_ev": {"+2": -0.44}, "states_in_hse06": [{"charge": "+3", "unpaired_electrons": 0, "lowest_of_the_charges_tried_at_fermi_levels": "below 4.12 eV", "formation_energy_in_r2scan_ev": -7.1, "correction_included_in_hse06_ev": 1.09, "bonds_of_the_added_Al": "O at 1.76, O at 1.83, O at 1.83, O at 1.95, O at 1.97 Å", "unpaired_electrons_tried_in_either_method": [0], "starts": {"HSE06": 1, "r²SCAN": 13}, "largest_force_ev_per_angstrom": 0.015, "relaxed_positions_of_atoms_that_moved_over_0.15_angstrom": {"O3": [8.23, 4.76, 6.65], "O4": [3.66, 10.41, 1.22], "O5": [8.61, 0.02, 9.07], "O7": [9.12, 0.53, 0.64], "O8": [3.41, 8.21, 4.33], "O9": [7.32, 13.34, 3.5], "O10": [1.07, 9.74, 11.14], "O12": [4.91, 11.06, 3.83], "O13": [7.78, 5.65, 9.41], "O16": [1.19, 7.2, 1.54], "O17": [6.58, 7.37, 4.4], "O18": [9.53, 9.33, 10.98], "O20": [8.14, 3.12, 8.99], "O21": [9.46, 7.29, 5.82], "O24": [5.68, 3.73, 8.73], "O26": [7.29, 2.71, 0.6], "O27": [11.52, 3.47, 6.45], "O29": [8.57, 8.17, 8.24], "O31": [5.86, 5.92, 7.56], "O33": [6.06, 7.87, 9.9], "O36": [2.65, 3.58, 8.54], "O39": [4.39, 4.24, 11.21], "O42": [10.1, 3.62, 0.97], "O43": [5.79, 0.75, 9.14], "O44": [6.91, 5.36, 11.95], "O46": [1.6, 10.46, 3.37], "O47": [3.38, 6.75, 9.99], "O49": [0.34, 7.32, 9.52], "O50": [6.5, 11.02, 0.59], "O52": [9.52, 3.7, 3.98], "O55": [9.05, 1.63, 6.44], "O56": [0.05, 9.95, 8.41], "O57": [1.3, 4.44, 11.92], "O58": [9.5, 6.49, 0.46], "O61": [0.97, 2.06, 3.16], "Y64": [10.09, 3.25, 8.02], "Y65": [5.88, 9.44, 4.74], "Y66": [4.72, 6.42, 3.53], "Y68": [0.35, 2.82, 10.97], "Y70": [5.61, 5.66, 10.19], "Y75": [7.7, 10.05, 7.75], "Y76": [4.9, 0.44, 2.04], "Y77": [10.68, 8.11, 7.51], "Y79": [7.34, 0.8, 10.82], "Y81": [7.04, 1.74, 7.66], "Y82": [10.52, 11.61, 7.33], "Y84": [-0.26, 5.3, 1.99], "Y85": [10.05, 8.74, 4.24], "Y86": [8.61, 4.49, -0.47], "Y90": [11.01, 2.16, 4.82], "Y91": [4.48, 7.67, 8.14], "Y92": [2.84, 5.93, 0.57], "Y94": [2.56, 8.84, 2.36], "Y96": [4.2, 2.52, 9.86], "Y97": [8.28, 11.76, 4.73], "Y98": [7.46, 7.04, 6.49], "Y102": [10.43, 5.4, 5.31], "Al106": [7.19, 4.59, 8.14]}}, {"charge": "+2", "unpaired_electrons": 1, "carriers": "on or beside the defect", "formation_energy_in_r2scan_ev": -3.53, "correction_included_in_hse06_ev": 0.57, "bonds_of_the_added_Al": "O at 1.80, O at 1.83, O at 1.87, O at 1.97, Y at 2.80, Y at 3.15 Å", "atoms_with_most_spin": [{"atom": "Al106", "spin": 0.33}, {"atom": "Y81", "spin": 0.21, "from_the_added_atom_angstrom": 2.8, "bonds": "O at 2.24, O at 2.26, O at 2.35, O at 2.38, O at 2.41, O at 2.45, Al at 2.80 Å"}, {"atom": "Y64", "spin": 0.1, "from_the_added_atom_angstrom": 3.2, "bonds": "O at 2.13, O at 2.15, O at 2.26, O at 2.30, O at 2.33, O at 3.00, Al at 3.15 Å"}], "other_minima": [{"uncorrected_energy_over_this_in_hse06_ev": -0.37, "unpaired_electrons": 1, "carriers": "some trapped elsewhere in the film"}], "unpaired_electrons_tried_in_either_method": [1], "starts": {"HSE06": 2, "r²SCAN": 24}, "largest_force_ev_per_angstrom": 0.023, "relaxed_positions_of_atoms_that_moved_over_0.15_angstrom": {"O3": [8.18, 5.03, 6.42], "O6": [6.0, 8.96, 6.95], "O12": [4.91, 11.1, 3.77], "O13": [7.83, 5.43, 9.3], "O17": [6.47, 7.51, 4.39], "O20": [8.28, 2.52, 9.58], "O21": [9.46, 7.44, 5.86], "O24": [5.61, 3.67, 8.75], "O26": [7.29, 2.68, 0.81], "O29": [8.56, 8.2, 8.31], "O31": [5.83, 5.95, 7.5], "O33": [6.14, 7.82, 9.89], "O39": [4.55, 4.36, 11.31], "O41": [-0.74, 4.24, 9.62], "O44": [7.0, 5.41, 11.91], "O47": [3.48, 6.8, 10.01], "O49": [0.35, 7.25, 9.62], "O50": [6.56, 11.02, 0.64], "O55": [9.0, 1.61, 6.64], "O58": [9.51, 6.42, 0.58], "Y64": [9.86, 3.2, 8.11], "Y65": [5.99, 9.62, 4.76], "Y70": [5.71, 5.63, 10.14], "Y74": [1.19, 5.34, 8.77], "Y76": [4.93, 0.48, 1.96], "Y81": [6.92, 1.86, 7.77], "Y82": [10.61, 11.61, 7.43], "Y86": [8.6, 4.36, -0.42], "Y91": [4.49, 7.68, 8.13], "Y98": [7.44, 7.2, 6.45], "Al106": [7.07, 4.65, 7.87]}}, {"charge": "+1", "unpaired_electrons": 0, "carriers": "on or beside the defect", "lowest_of_the_charges_tried_at_fermi_levels": "above 4.12 eV", "formation_energy_in_r2scan_ev": -0.16, "correction_included_in_hse06_ev": 0.21, "bonds_of_the_added_Al": "O at 1.77, O at 1.83, O at 1.91, Y at 2.85, Y at 3.01 Å", "other_minima": [{"uncorrected_energy_over_this_in_hse06_ev": 0.36, "unpaired_electrons": 2, "carriers": "some trapped elsewhere in the film"}], "unpaired_electrons_tried_in_either_method": [0, 2], "starts": {"HSE06": 2, "r²SCAN": 36}, "largest_force_ev_per_angstrom": 0.028, "relaxed_positions_of_atoms_that_moved_over_0.15_angstrom": {"O3": [8.17, 5.32, 6.11], "O6": [5.92, 9.03, 7.03], "O12": [4.99, 11.15, 3.66], "O13": [8.16, 5.6, 9.22], "O17": [6.42, 7.58, 4.41], "O20": [8.3, 2.62, 9.8], "O21": [9.47, 7.52, 5.89], "O24": [5.33, 3.4, 8.8], "O27": [11.13, 3.65, 6.53], "O29": [8.47, 8.34, 8.31], "O31": [5.99, 5.89, 7.6], "O39": [4.57, 4.42, 11.26], "O55": [9.13, 1.54, 6.6], "O63": [-0.05, 1.41, 8.88], "Y64": [9.92, 3.0, 8.17], "Y65": [5.94, 9.68, 4.75], "Y69": [7.85, 6.55, 2.17], "Y70": [6.0, 5.27, 10.01], "Y78": [8.26, 7.6, 10.36], "Y82": [10.67, 11.53, 7.35], "Y85": [10.08, 8.88, 4.32], "Y87": [1.96, 1.69, 7.33], "Y98": [7.4, 7.35, 6.4], "Al106": [7.56, 4.8, 7.69]}}]}